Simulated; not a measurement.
{"formula": "C30H30N2O16Y2", "space_group": "P-1", "property": "relaxed structure and formation energy", "method": {"name": "r²SCAN+rVV10", "program": "dft", "known_error": "On molecular and organic crystals with hydrogen in our tests, none with a Hubbard U, it put 14 formation energies 0.1 eV per atom below their measured enthalpies, and made volumes 5% too small, on average. Its competing phases and elements may have used any of our builds. Put on one zero, their energies agreed within 0.13 meV per atom in nine of ten, but about one magnetic run in fifty ended in another state."}, "notes": ["The hull is built from a list of measured and predicted phases of these elements, in the same method. Most of those were relaxed by a learned potential and then loosely by DFT, which in a few left the potential's cell as it was.", "In our tests the cohesive energies of 22 transition metals missed by 0.4 eV per atom on average, and a compound carries its elements' errors in proportion.", "The formation energy leaves out zero-point energy, which matters with so much hydrogen.", "An organic compound can lie far above the hull and still keep, since its bonds change only over high barriers.", "The groups are judged by their atoms' distances, and leave out bonds to metals.", "A label such as H1 counts that element's sites, in the structure's order.", "Our list of phases has no other structure of this formula, so none was compared.", "The gap in r²SCAN+rVV10 is typically 20 to 30% too narrow, by our tests."], "caution": "Some of these results are doubtful; see the notes after them.", "values": {"formation_energy_eV_per_atom": -0.66, "energy_above_hull_meV_per_atom": 147, "cohesive_energy_eV_per_atom": 5.23, "band_gap_eV": 3.49, "gap_is_direct": true, "least_direct_gap_eV": 3.49, "density_g_per_cm3": 1.82, "volume_Å3_per_atom": 9.72, "magnetic_order": "none", "covalent_groups_of_non_metals_per_formula_unit": {"C3H7NO": 2, "C8H4O4": 3, "H2O": 2}, "dimensions_of_bonding": 3, "is_polar": false, "nearest_neighbours_Å": {"H–O": 0.98, "H–C": 1.08, "C–O": 1.25, "N–C": 1.33, "C–C": 1.38, "Y–O": 2.32}, "neighbours": {"N": "3 C (1 at 1.33, 1 at 1.45 and 1 at 1.46 Å)", "H1, H2, H3, H4, H6, H7, H8, H9, H11, H12, H13, H14 and H15": "1 C at 1.08 to 1.10 Å", "H5 and H10": "1 O at 0.98 Å, facing 1 O at 1.70 to 1.73 Å (O–H···O 170 to 174°)", "Y": "9 O (8 at 2.32 to 2.43 and 1 at 2.75 Å)", "C1 and C9": "3 H at 1.09 Å and 1 N at 1.45 to 1.46 Å", "C2, C3, C5, C7, C13 and C15": "1 H at 1.08 Å and 2 C at 1.38 to 1.40 Å (C–C–C 119 to 121°)", "C4, C6 and C14": "3 C at 1.39 to 1.49 Å", "C8, C11 and C12": "2 O at 1.26 to 1.28 Å (121° apart) and 1 C at 1.49 Å", "C10": "1 H at 1.10 Å, 1 O at 1.25 Å and 1 N at 1.33 Å (O–C–N 124°)", "O1, O3, O4, O5, O6 and O7": "1 C at 1.25 to 1.28 Å and 1 Y at 2.33 to 2.43 Å", "O2": "2 H at 0.98 Å (108° apart) and 1 Y at 2.32 Å", "O8": "1 C at 1.27 Å and 2 Y at 2.38 and 2.75 Å"}, "shortest_distances_of_other_pairs_Å": {"Y–C": 2.75}, "lowest_mixture_of_other_formulas": [{"formula": "C", "share_of_atoms": 0.369}, {"formula": "H2O", "space_group": "R-3", "share_of_atoms": 0.263, "formation_energy_eV_per_atom": -1.067, "structure_is_from": "the Materials Project"}, {"formula": "Y(OH)3", "space_group": "P6_3/m", "share_of_atoms": 0.175, "formation_energy_eV_per_atom": -2.151, "structure_is_from": "the Materials Project"}, {"formula": "(NH4)2CO3·H2O", "space_group": "Pnma", "share_of_atoms": 0.106, "formation_energy_eV_per_atom": -0.855, "structure_is_from": "OQMD"}, {"formula": "NH3·H2O", "space_group": "Pbca", "share_of_atoms": 0.087, "formation_energy_eV_per_atom": -0.675}], "energy_above_that_mixture_meV_per_atom": 147}, "structure": {"cell": {"a": 8.499, "b": 10.203, "c": 10.746, "alpha": 61.94, "beta": 71.1, "gamma": 83.46}, "sites": [["N", "2i", 0.1219, 0.2252, 0.2925], ["H", "2i", 0.0883, 0.91, 0.5524], ["H", "2i", 0.0337, 0.7728, 0.5118], ["H", "2i", 0.0346, 0.3321, 0.8877], ["H", "2i", 0.0565, 0.1516, 0.1632], ["H", "2i", 0.0747, 0.4141, 0.6118], ["H", "2i", 0.1279, 0.7202, 0.6521], ["H", "2i", 0.1396, 0.1626, 0.7333], ["H", "2i", 0.1657, 0.0224, 0.2833], ["H", "2i", 0.2502, 0.6211, 0.9815], ["H", "2i", 0.2301, 0.4197, 0.6612], ["H", "2i", 0.2972, 0.9706, 0.8894], ["H", "2i", 0.2733, 0.1806, 0.1208], ["H", "2i", 0.3475, 0.3397, 0.175], ["H", "2i", 0.4688, 0.739, 0.6964], ["H", "2i", 0.5188, 0.9446, 0.7448], ["Y", "2i", 0.3688, 0.5653, 0.3411], ["C", "2i", 0.0415, 0.7962, 0.5986], ["C", "2i", 0.0173, 0.4063, 0.9364], ["C", "2i", 0.0791, 0.0911, 0.85], ["C", "2i", 0.0886, 0.892, 0.0862], ["C", "2i", 0.1405, 0.5691, 0.9894], ["C", "2i", 0.1576, 0.4744, 0.9258], ["C", "2i", 0.167, 0.9841, 0.9362], ["C", "2i", 0.1826, 0.7714, 0.1749], ["C", "2i", 0.1562, 0.14, 0.2105], ["C", "2i", 0.2323, 0.3249, 0.2652], ["C", "2i", 0.3258, 0.4449, 0.8473], ["C", "2i", 0.4478, 0.7637, 0.4409], ["C", "2i", 0.4844, 0.8533, 0.6107], ["C", "2i", 0.4757, 0.8852, 0.472], ["C", "2i", 0.5099, 0.9676, 0.6382], ["O", "2i", 0.1115, 0.6887, 0.3124], ["O", "2i", 0.1821, 0.4664, 0.5789], ["O", "2i", 0.2092, 0.398, 0.3348], ["O", "2i", 0.33, 0.7507, 0.1131], ["O", "2i", 0.3398, 0.3639, 0.7833], ["O", "2i", 0.3859, 0.7954, 0.3392], ["O", "2i", 0.4529, 0.502, 0.8423], ["O", "2i", 0.4845, 0.6313, 0.517]], "relaxed_in": "r²SCAN+rVV10", "before_relaxation": {"source": "a measured one from the Crystallography Open Database", "space_group": "P-1", "cell": {"a": 8.613, "b": 10.122, "c": 11.095, "alpha": 65.2, "beta": 71.61, "gamma": 78.62}, "sites": [["N", "2i", 0.1425, 0.2301, 0.2819], ["H", "2i", 0.0143, 0.8895, 0.5447], ["H", "2i", 0.0218, 0.7267, 0.5619], ["H", "2i", 0.0416, 0.3489, 0.8842], ["H", "2i", 0.091, 0.1571, 0.1611], ["H", "2i", 0.1031, 0.4165, 0.5999], ["H", "2i", 0.1034, 0.7663, 0.6492], ["H", "2i", 0.1342, 0.1292, 0.7708], ["H", "2i", 0.1904, 0.0411, 0.2614], ["H", "2i", 0.219, 0.6157, 0.9868], ["H", "2i", 0.224, 0.458, 0.6301], ["H", "2i", 0.2758, 0.948, 0.9161], ["H", "2i", 0.2791, 0.1689, 0.132], ["H", "2i", 0.3368, 0.3417, 0.1815], ["H", "2i", 0.4462, 0.7773, 0.686], ["H", "2i", 0.4948, 0.9752, 0.7184], ["Y", "2i", 0.3669, 0.5633, 0.3387], ["C", "2i", 0.0128, 0.7898, 0.6089], ["C", "2i", 0.0233, 0.4101, 0.9314], ["C", "2i", 0.0804, 0.078, 0.8619], ["C", "2i", 0.0834, 0.8913, 0.0884], ["C", "2i", 0.1325, 0.5698, 0.9916], ["C", "2i", 0.1566, 0.4792, 0.9213], ["C", "2i", 0.1644, 0.9699, 0.949], ["C", "2i", 0.1769, 0.7705, 0.1798], ["C", "2i", 0.1787, 0.1421, 0.2026], ["C", "2i", 0.2437, 0.3291, 0.255], ["C", "2i", 0.3259, 0.4542, 0.839], ["C", "2i", 0.4431, 0.755, 0.4563], ["C", "2i", 0.4678, 0.8659, 0.612], ["C", "2i", 0.4716, 0.8812, 0.4804], ["C", "2i", 0.4966, 0.9844, 0.631], ["O", "2i", 0.105, 0.6968, 0.3058], ["O", "2i", 0.1855, 0.4673, 0.5649], ["O", "2i", 0.2196, 0.4039, 0.3225], ["O", "2i", 0.3263, 0.7449, 0.1268], ["O", "2i", 0.3446, 0.3775, 0.7703], ["O", "2i", 0.3777, 0.7797, 0.3614], ["O", "2i", 0.4474, 0.5115, 0.8356], ["O", "2i", 0.4816, 0.6278, 0.5316]]}}, "measured": ["Measured at 298 K: a = 8.613 Å, b = 10.122 Å, c = 11.095 Å, α = 65.20°, β = 71.61° and γ = 78.62° (Inorganic Chemistry, 2010; COD 4317266). The relaxed volume is 6.5% smaller. In the measured cell, the relaxed fractional coordinates put every atom but H within 0.25 Å of its measured place, and every H within 0.75 Å. A measured place of H is often rough, above all where it was found with X-rays, which hardly see H and put it too near the atom that it is bonded to."], "notes_on_the_results": {"notes": ["DFT reaches this structure both by itself and after a learned potential has taken the relaxation's first steps. No distortion of lower symmetry was looked for, except any that an order of spins or orbitals brings, so the crystal may be unstable against one.", "Its volume ends 6% smaller than in the measured structure from which it began.", "Through its 9 O, Y shares an edge with 1 Y. That count leaves out N and C.", "The formation energy is relative to N₂ molecules, H₂ molecules, hcp Y (ferromagnetic in r²SCAN+rVV10, unlike the real metal; the moments lower that metal by about 40 meV per Y atom), graphite and O₂ molecules.", "No moments survive from a start with parallel spins.", "The band gap is direct, at the zone-boundary point k = (0.5, −0.5, 0). The conduction bands are as low at the zone-boundary point k = (0.5, 0, 0.5), to within 0.01 eV. Here k is in the reciprocal axes of the conventional cell."]}, "run_times": {"relaxation_and_ground_state": ["The learned potential PET-MAD, first guess at the structure, which DFT may not use (80 atoms): 59 s on 4 vCPUs (AMD EPYC).", "r²SCAN+rVV10 single point, 3 runs (80 atoms): from 16 s (12 k-points, spin-polarised) to 32 s (60 k-points) on 16 vCPUs (AMD EPYC), summing to 65 s.", "r²SCAN+rVV10 relaxation, 4 runs (80 atoms): from 11 s (12 k-points, 2 steps) to 41 s (12 k-points, 16 steps) on 16 vCPUs (AMD EPYC), summing to 1.7 min.", "r²SCAN+rVV10 single point with band energies, 2 runs (80 atoms, 18 k-points): 29 s (bands at 45 k-points) and 34 s (bands at 70 k-points) on 16 vCPUs (AMD EPYC).", "Together these used 65 vCPU-minutes."]}}